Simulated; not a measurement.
{"material": "amorphous SiO₂/largely crystalline HfO₂ with an oxide layer of 75% Ba and 25% Y", "family": "dipole layers between amorphous silica and largely crystalline hafnia", "design": {"dopant": "Ba", "codopant": "Y", "share": 25}, "added_cations_1e14_per_cm2": {"Ba": 5.44, "Y": 1.81}, "method": "Learned potentials made this structure. NEP89 quenched the two films, and PET-MAD relaxed them, and then, with every mass set to 25 u, melted the middle of the stack at 5000 K, held it at 3200 K for 4.5 ps, cooled it to 1400 K in 9 ps and then to 100 K, and relaxed it. r²SCAN at 500 eV (PAW, Γ point, dipole correction) then relaxed it for up to 12 steps, towards 0.12 eV/Å. Atoms tagged 0 stayed where the potentials put them, and those tagged 2 moved as one body. The undoped stacks' and crystalline oxides' values were calculated beforehand in the DFT code, with the same PAW files. A threshold shift is the vacuum step of a blank, which is the same stack with a layer of HfO₂, less this stack's.", "check_against_measurements": "This method missed its check: for six elements, differences between mean shifts were 0.32 V off, where 0.25 was allowed and predicting no change gives 0.44. That supports a large change's direction, and not its size. The other quantities are unchecked. No measured shift was compared for Ba. Measured with Y alone, in other stacks: −0.14 V for 0.1 nm of its oxide, and −0.22 V for 0.7 nm (Zheng et al., IEEE Transactions on Electron Devices, 2022).", "limits": "There is no silicon channel, gate metal or fixed charge, and the layer was put at the interface by hand. The potentials have no explicit long-range electrostatics. PET-MAD's energies favour large dipoles more than r²SCAN's do, so it probably exaggerates differences between layers. The slab's free faces can set its gap. The melt's height is fixed by an assumed volume for each oxide, which the added thickness mostly repeats.", "note": "This is one small glass. Its step scatters from glass to glass by 0.6 to 1.2 V, depending on the layer, so only the mean of many is a prediction. A state's shares are as the DFT code divides it among the atoms, and another division would give other shares.", "zero_of_the_shifts": "The blank only adds HfO₂ to HfO₂, which should shift nothing, yet its vacuum step lies 0.26 ± 0.05 V from that of the stack with no layer, for an unknown cause. So the zero of these shifts is unsure by about that much, and those from the blank were mostly more negative than the measured ones.", "threshold_shift_of_all_cells_V": {"mean": -1.22, "standard_error": 0.086, "cells": 128, "mean_from_the_stack_with_no_layer": -0.955}, "r2SCAN": {"vacuum_step_hafnia_less_silica_eV": 1.836, "slab_gap_eV": 2.541, "highest_filled_state_shares": {"O": 0.95, "Si": 0.0, "Hf": 0.04, "Ba": 0.01, "Y": 0.0}, "lowest_empty_state_shares": {"O": 0.71, "Si": 0.26, "Hf": 0.0, "Ba": 0.02, "Y": 0.0}, "threshold_shift_V": -3.187, "largest_force_left_eV_per_angstrom": 0.104, "dopants": {"Ba": {"effective_coordination_number": 5.02, "oxygen_bond_angstrom": 2.675, "share_of_its_oxygens_on_Si": 0.5, "share_of_its_oxygens_on_Hf": 0.47}, "Y": {"effective_coordination_number": 4.27, "oxygen_bond_angstrom": 2.18, "share_of_its_oxygens_on_Si": 0.22, "share_of_its_oxygens_on_Hf": 0.56}}, "Si_O_Si_bridges": 46, "oxygens_on_one_Si": 5, "O_O_bonds": 0}, "structure_from_the_learned_potentials": {"cell_angstrom": [10.5, 10.5, 29.0], "elements": "O O O O Si O O Si O Si O Si O O O O O Si Si O O Si Si Si O Si O O O Si O O O Si Si O O O Si O Si O O Si O Si O O Si O O O O O Si O O O O O O Si O Si Si O O O Si O O Si O O Hf O O O O O Hf O Hf Hf O O O Hf Hf O Hf Hf O O Hf Hf O O O O O O O O O Hf O O Hf Hf O O O O O O O Hf O O O Hf Hf Hf O Hf Hf O O O Hf O O O Hf O O O Hf O Hf O Hf O O Ba Ba O Ba Ba O O O Ba O Y Ba O Y O O", "tags": "11101010110011101010101001111111010100000111000000000001100111001111000111221212221211212222211111112212122121221211212111211122221221122111212211111111111111111", "positions_angstrom": [[2.461, 5.623, 11.45], [7.773, 8.32, 9.46], [2.154, 2.148, 12.286], [5.884, 2.443, 5.304], [0.949, 1.55, 11.492], [0.564, 1.267, 5.218], [7.023, 1.062, 12.29], [8.22, 1.629, 8.104], [8.73, 5.979, 9.149], [2.902, 5.948, 9.949], [4.979, 0.571, 7.069], [3.121, 4.092, 7.486], [6.582, 8.948, 11.798], [0.432, 8.93, 9.709], [0.814, 10.46, 11.824], [8.508, 2.124, 5.064], [9.227, 8.83, 11.656], [9.2, 8.319, 5.681], [1.558, 8.264, 8.788], [8.0, 7.351, 5.075], [4.83, 2.98, 11.109], [5.835, 0.018, 8.322], [7.831, 8.2, 11.093], [1.862, 1.843, 8.581], [3.276, 1.653, 5.435], [4.28, 8.015, 8.783], [8.479, 2.151, 9.578], [3.366, 4.737, 8.963], [9.97, 2.25, 11.822], [1.234, 6.299, 12.414], [8.295, 4.089, 11.204], [1.681, 6.7, 9.223], [7.012, 6.582, 7.352], [9.145, 5.509, 10.724], [3.934, 6.487, 5.973], [3.003, 8.943, 9.108], [9.583, 1.3, 7.3], [5.411, 6.386, 5.279], [4.66, 1.943, 6.253], [0.157, 7.94, 5.032], [6.974, 6.236, 5.75], [10.28, 4.333, 9.971], [3.177, 1.624, 9.519], [9.483, 3.053, 10.489], [1.915, 0.639, 7.489], [9.534, 1.0, 5.697], [1.792, 3.168, 7.618], [2.84, 7.321, 5.114], [8.152, 7.243, 8.312], [7.395, 0.229, 7.916], [2.162, 9.77, 5.228], [4.149, 7.168, 7.415], [7.429, 4.682, 5.432], [3.195, 5.057, 6.198], [1.643, 8.293, 5.611], [5.797, 7.82, 15.557], [4.302, 6.859, 9.951], [9.048, 9.944, 5.43], [7.467, 2.858, 7.346], [10.244, 5.972, 11.842], [4.53, 0.313, 11.674], [5.978, 10.383, 12.467], [4.41, 3.12, 7.342], [1.981, 0.748, 5.844], [4.451, 1.533, 10.565], [0.73, 1.794, 9.794], [5.524, 8.988, 8.636], [1.537, 5.757, 13.856], [7.337, 3.072, 5.738], [9.196, 7.953, 7.284], [1.437, 8.235, 7.208], [0.299, 9.01, 11.348], [6.17, 8.871, 18.079], [4.005, 8.532, 20.338], [2.213, 0.455, 23.54], [0.461, 6.854, 23.965], [8.987, 2.356, 14.876], [2.217, 9.702, 21.956], [2.123, 2.983, 18.274], [5.714, 9.709, 21.953], [9.212, 0.456, 23.538], [5.714, 7.182, 22.154], [9.216, 9.813, 19.8], [5.713, 0.459, 23.537], [0.484, 5.77, 20.158], [9.11, 0.736, 18.314], [5.713, 1.932, 22.147], [6.144, 9.704, 15.981], [7.464, 8.296, 22.436], [7.464, 4.413, 23.91], [5.713, 5.708, 23.542], [0.465, 3.041, 22.438], [3.965, 4.412, 23.913], [0.391, 3.241, 20.282], [8.959, 0.865, 16.149], [7.447, 2.108, 18.644], [9.257, 8.476, 18.346], [0.413, 8.488, 20.342], [0.45, 1.376, 16.624], [7.028, 1.204, 16.819], [0.464, 4.411, 23.91], [9.214, 7.177, 22.144], [0.682, 0.422, 19.766], [7.467, 6.856, 23.964], [7.157, 0.577, 19.882], [7.464, 3.046, 22.436], [2.214, 7.174, 22.15], [5.525, 10.161, 13.986], [3.962, 8.294, 22.44], [9.207, 4.664, 19.852], [7.464, 9.663, 23.912], [0.462, 9.661, 23.907], [6.093, 5.942, 18.114], [2.214, 1.924, 22.149], [9.193, 3.25, 18.28], [3.922, 0.354, 19.22], [3.961, 6.854, 23.968], [5.595, 4.673, 19.752], [9.215, 1.927, 22.149], [1.655, 5.701, 17.87], [3.94, 3.358, 20.359], [2.265, 4.527, 19.726], [3.963, 3.045, 22.438], [7.523, 7.174, 18.714], [4.37, 0.056, 16.425], [2.327, 9.651, 19.792], [2.213, 5.705, 23.542], [5.713, 4.46, 21.955], [3.963, 1.604, 23.964], [3.965, 9.663, 23.914], [0.358, 1.975, 18.585], [7.462, 1.606, 23.962], [9.211, 9.705, 21.954], [7.483, 8.544, 20.312], [5.596, 9.779, 19.793], [9.214, 4.454, 21.952], [0.463, 1.602, 23.968], [3.87, 5.712, 19.549], [0.433, 7.127, 18.685], [1.92, 8.525, 18.231], [9.213, 5.707, 23.536], [7.512, 3.318, 20.308], [0.464, 8.291, 22.436], [2.216, 4.453, 21.957], [3.281, 2.701, 15.508], [3.956, 7.117, 17.352], [3.931, 4.01, 13.41], [5.725, 3.156, 18.326], [0.982, 3.962, 15.882], [6.164, 4.294, 9.53], [6.474, 4.375, 13.72], [5.655, 1.071, 9.521], [1.27, 7.943, 12.114], [7.459, 6.556, 14.417], [9.181, 6.008, 18.214], [4.028, 1.978, 17.465], [2.929, 0.378, 14.403], [7.882, 6.594, 11.405], [7.782, 2.818, 13.207], [8.183, 9.716, 15.435], [7.493, 5.828, 20.205]]}, "structure_after_r2SCAN": {"cell_angstrom": [10.5, 10.5, 29.0], "elements": "O O O O Si O O Si O Si O Si O O O O O Si Si O O Si Si Si O Si O O O Si O O O Si Si O O O Si O Si O O Si O Si O O Si O O O O O Si O O O O O O Si O Si Si O O O Si O O Si O O Hf O O O O O Hf O Hf Hf O O O Hf Hf O Hf Hf O O Hf Hf O O O O O O O O O Hf O O Hf Hf O O O O O O O Hf O O O Hf Hf Hf O Hf Hf O O O Hf O O O Hf O O O Hf O Hf O Hf O O Ba Ba O Ba Ba O O O Ba O Y Ba O Y O O", "tags": "11101010110011101010101001111111010100000111000000000001100111001111000111221212221211212222211111112212122121221211212111211122221221122111212211111111111111111", "positions_angstrom": [[2.426, 5.597, 11.437], [7.732, 8.29, 9.451], [2.118, 2.071, 12.212], [5.884, 2.443, 5.304], [0.897, 1.489, 11.445], [0.564, 1.267, 5.218], [6.835, 0.867, 12.177], [8.22, 1.629, 8.104], [8.778, 5.986, 9.114], [2.872, 5.941, 9.949], [4.979, 0.571, 7.069], [3.121, 4.092, 7.486], [6.435, 8.8, 11.705], [0.366, 8.876, 9.694], [0.708, 10.408, 11.791], [8.508, 2.124, 5.064], [9.143, 8.767, 11.648], [9.2, 8.319, 5.681], [1.524, 8.245, 8.792], [8.0, 7.351, 5.075], [4.808, 2.91, 11.159], [5.835, 0.018, 8.322], [7.752, 8.124, 11.089], [1.862, 1.843, 8.581], [3.276, 1.653, 5.435], [4.252, 8.02, 8.793], [8.474, 2.107, 9.586], [3.358, 4.738, 8.961], [9.944, 2.217, 11.792], [1.197, 6.262, 12.408], [8.279, 4.062, 11.184], [1.663, 6.678, 9.196], [7.012, 6.582, 7.352], [9.127, 5.484, 10.686], [3.934, 6.487, 5.973], [2.962, 8.931, 9.114], [9.583, 1.3, 7.3], [5.411, 6.386, 5.279], [4.66, 1.943, 6.253], [0.157, 7.94, 5.032], [6.974, 6.236, 5.75], [10.256, 4.287, 9.933], [3.193, 1.679, 9.463], [9.446, 3.039, 10.488], [1.915, 0.639, 7.489], [9.534, 1.0, 5.697], [1.792, 3.168, 7.618], [2.84, 7.321, 5.114], [8.152, 7.243, 8.312], [7.395, 0.229, 7.916], [2.162, 9.77, 5.228], [4.149, 7.168, 7.415], [7.429, 4.682, 5.432], [3.195, 5.057, 6.198], [1.643, 8.293, 5.611], [5.322, 7.501, 15.102], [4.271, 6.856, 9.95], [9.048, 9.944, 5.43], [7.467, 2.858, 7.346], [10.226, 5.952, 11.783], [4.395, 0.154, 11.44], [5.762, 10.21, 12.336], [4.41, 3.12, 7.342], [1.981, 0.748, 5.844], [4.434, 1.5, 10.522], [0.72, 1.724, 9.755], [5.489, 8.998, 8.637], [1.457, 5.686, 13.838], [7.337, 3.072, 5.738], [9.196, 7.953, 7.284], [1.437, 8.235, 7.208], [0.214, 8.948, 11.336], [5.745, 8.376, 17.676], [3.555, 7.991, 19.874], [1.763, -0.089, 23.105], [0.011, 6.309, 23.529], [8.8, 1.9, 14.613], [1.767, 9.157, 21.52], [1.624, 2.543, 17.884], [5.264, 9.165, 21.517], [8.762, -0.088, 23.103], [5.264, 6.638, 21.718], [8.781, 9.283, 19.386], [5.263, -0.086, 23.101], [0.035, 5.266, 19.73], [8.715, 0.218, 17.9], [5.263, 1.388, 21.711], [5.738, 9.342, 15.705], [7.015, 7.751, 22.001], [7.014, 3.869, 23.474], [5.263, 5.164, 23.106], [0.015, 2.497, 22.003], [3.515, 3.868, 23.477], [-0.067, 2.723, 19.869], [8.667, 0.294, 15.77], [7.062, 1.614, 18.193], [8.798, 7.972, 17.899], [-0.049, 7.957, 19.899], [0.167, 0.758, 16.262], [6.736, 0.729, 16.331], [0.014, 3.867, 23.474], [8.764, 6.633, 21.708], [0.232, -0.098, 19.4], [7.017, 6.311, 23.528], [6.698, 0.072, 19.391], [7.014, 2.501, 22.0], [1.764, 6.63, 21.715], [5.167, 9.989, 13.786], [3.512, 7.749, 22.005], [8.78, 4.139, 19.433], [7.014, 9.119, 23.476], [0.012, 9.117, 23.471], [5.67, 5.457, 17.654], [1.764, 1.38, 21.713], [8.812, 2.738, 17.832], [3.455, -0.131, 18.918], [3.512, 6.31, 23.533], [5.174, 4.164, 19.326], [8.765, 1.383, 21.713], [1.233, 5.226, 17.464], [3.51, 2.805, 19.842], [1.822, 4.065, 19.327], [3.513, 2.5, 22.002], [7.082, 6.658, 18.325], [3.999, -0.311, 16.23], [1.878, 9.132, 19.396], [1.763, 5.16, 23.106], [5.263, 3.916, 21.519], [3.513, 1.06, 23.529], [3.515, 9.118, 23.478], [-0.061, 1.448, 18.219], [7.013, 1.062, 23.526], [8.761, 9.161, 21.518], [7.037, 8.035, 19.888], [5.144, 9.272, 19.405], [8.765, 3.91, 21.517], [0.014, 1.058, 23.532], [3.453, 5.204, 19.144], [-0.018, 6.631, 18.256], [1.443, 8.053, 17.797], [8.763, 5.163, 23.1], [7.101, 2.791, 19.861], [0.015, 7.746, 22.0], [1.766, 3.909, 21.522], [2.938, 2.371, 15.326], [3.516, 6.689, 16.979], [3.824, 3.873, 13.519], [5.369, 2.681, 17.873], [0.593, 3.493, 15.586], [6.085, 4.38, 9.734], [6.361, 4.195, 13.627], [5.663, 1.12, 9.473], [1.217, 7.912, 12.107], [7.303, 6.369, 14.52], [8.737, 5.494, 17.778], [3.564, 1.582, 17.341], [2.529, 0.103, 14.282], [7.827, 6.51, 11.346], [7.589, 2.619, 13.088], [7.841, 9.145, 15.068], [7.045, 5.305, 19.787]]}, "run_times": ["melt and quench of 2 cells with the learned potential PET-MAD, 64 runs (161 atoms): 1,936 to 6,638 s each on 4 vCPUs (AMD EPYC, Intel Xeon).", "r²SCAN relaxation, 128 runs (161 atoms): 107 to 960 s each on 16 vCPUs (AMD EPYC, Intel Xeon).", "HSE06 single point, 4 runs (161 atoms): 423 to 945 s each on 16 vCPUs (AMD EPYC, Intel Xeon)."]}